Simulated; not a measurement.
{"series": "AlN with n B on cation sites, in a cell of 48 formula units, with the dopants confined to every second basal plane, stress-free", "what_changes": "the number n", "about": "These values are gathered from the members' own records, and the series may have further members that aren't given here. A pair of members is compared in the methods that have both. The methods disagree on it if two put it in opposite orders, each by more than any stated margin, and it's otherwise too close to tell if one is within that margin. Signs are counted likewise. A percentage is null where the mean size is within the margin. Agreement between methods doesn't show that they're right.", "quantities": [{"quantity": "the rock salt phase's energy over the wurtzite phase's, in meV per formula unit", "methods_and_checks": ["DFT, from structures that the learned potential PET-MAD proposed. Each semilocal functional has its own relaxations, and any other method is a single point on those of r²SCAN+rVV10. Rock salt's cations are always quasi-random. The nearest checks against measurements follow, for r²SCAN+rVV10. The dopant's share past which rock salt is lower than wurtzite, against where it first appears in films: 33% off on 4 values (mark 25%). This missed our marks. It's 49% against 35 to 40% in AlScN, 37% against 58% in ZnMgO, and 19% against 30% in AlCrN."], "members": [{"member": "n = 0 (Al48N48)", "r²SCAN+rVV10": 300.9, "r²SCAN": 342.2, "PBEsol": 208.7, "LDA": 194.0, "HSE06": 290.4, "RPA@r²SCAN": 313.4}, {"member": "n = 4 (Al44B4N48)", "r²SCAN+rVV10": 378.7, "r²SCAN": 411.7, "PBEsol": 300.1, "LDA": 293.3, "HSE06": 372.6}, {"member": "n = 8 (Al40B8N48)", "r²SCAN+rVV10": 391.3, "r²SCAN": 418.9, "PBEsol": 322.1, "LDA": 318.8, "HSE06": 387.6}, {"member": "n = 12 (Al36B12N48)", "note": "No value, as the rock salt phase distorted past our own limit of 0.40 Å rms."}], "agreement": {"margin": 2.0, "all methods": {"on_each_member's_sign": {"agree": 3, "disagree": 0}, "on_each_pair's_order": {"agree": 3, "disagree": 0}}, "r²SCAN against r²SCAN+rVV10": {"on_each_member's_sign": {"agree": 3, "disagree": 0}, "on_each_pair's_order": {"agree": 3, "disagree": 0}, "mean_difference": 34.0, "mean_absolute_difference_as_percent_of_the_mean_size": 9.5, "mean_absolute_difference_in_changes_between_members_as_percent_of_their_mean_size": 15.2}, "PBEsol against r²SCAN+rVV10": {"on_each_member's_sign": {"agree": 3, "disagree": 0}, "on_each_pair's_order": {"agree": 3, "disagree": 0}, "mean_difference": -80.0, "mean_absolute_difference_as_percent_of_the_mean_size": 22.4, "mean_absolute_difference_in_changes_between_members_as_percent_of_their_mean_size": 25.4}, "LDA against r²SCAN+rVV10": {"on_each_member's_sign": {"agree": 3, "disagree": 0}, "on_each_pair's_order": {"agree": 3, "disagree": 0}, "mean_difference": -88.3, "mean_absolute_difference_as_percent_of_the_mean_size": 24.7, "mean_absolute_difference_in_changes_between_members_as_percent_of_their_mean_size": 38.1}, "HSE06 against r²SCAN+rVV10": {"on_each_member's_sign": {"agree": 3, "disagree": 0}, "on_each_pair's_order": {"agree": 3, "disagree": 0}, "mean_difference": -6.77, "mean_absolute_difference_as_percent_of_the_mean_size": 1.9, "mean_absolute_difference_in_changes_between_members_as_percent_of_their_mean_size": 7.5}}}, {"quantity": "the wurtzite phase's gap, in eV", "methods_and_checks": ["DFT, from structures that the learned potential PET-MAD proposed. Each semilocal functional has its own relaxations, and any other method is a single point on those of r²SCAN+rVV10. The gap counts a defect's level. The nearest checks against measurements follow. The HSE06 gap, against AlScN, AlBN, AlYN and ZnMgO films: 12% off on 13 values (mark 10%); the changes are 39% off; 7 of 8 go the right way. This missed our marks."], "members": [{"member": "n = 0 (Al48N48)", "r²SCAN+rVV10": 4.89, "r²SCAN": 4.9, "PBEsol": 4.11, "LDA": 4.42, "HSE06": 5.63, "G₀W₀@r²SCAN": 6.42}, {"member": "n = 4 (Al44B4N48)", "r²SCAN+rVV10": 4.94, "r²SCAN": 4.95, "PBEsol": 4.17, "LDA": 4.45, "HSE06": 5.7}, {"member": "n = 8 (Al40B8N48)", "r²SCAN+rVV10": 4.17, "r²SCAN": 4.18, "PBEsol": 3.52, "LDA": 3.56, "HSE06": 4.94}, {"member": "n = 12 (Al36B12N48)", "r²SCAN+rVV10": 3.96, "r²SCAN": 3.96, "PBEsol": 3.31, "LDA": 3.32, "HSE06": 4.74}], "agreement": {"margin": 0.03, "all methods": {"on_each_member's_sign": {"agree": 4, "disagree": 0}, "on_each_pair's_order": {"agree": 5, "disagree": 0, "too_close_to_tell": 1}}, "r²SCAN against r²SCAN+rVV10": {"on_each_member's_sign": {"agree": 4, "disagree": 0}, "on_each_pair's_order": {"agree": 6, "disagree": 0}, "mean_difference": 0.0075, "mean_absolute_difference_as_percent_of_the_mean_size": 0.2, "mean_absolute_difference_in_changes_between_members_as_percent_of_their_mean_size": 0.8}, "PBEsol against r²SCAN+rVV10": {"on_each_member's_sign": {"agree": 4, "disagree": 0}, "on_each_pair's_order": {"agree": 6, "disagree": 0}, "mean_difference": -0.712, "mean_absolute_difference_as_percent_of_the_mean_size": 15.9, "mean_absolute_difference_in_changes_between_members_as_percent_of_their_mean_size": 13.9}, "LDA against r²SCAN+rVV10": {"on_each_member's_sign": {"agree": 4, "disagree": 0}, "on_each_pair's_order": {"agree": 5, "disagree": 0, "too_close_to_tell": 1}, "mean_difference": -0.552, "mean_absolute_difference_as_percent_of_the_mean_size": 12.3, "mean_absolute_difference_in_changes_between_members_as_percent_of_their_mean_size": 17.2}, "HSE06 against r²SCAN+rVV10": {"on_each_member's_sign": {"agree": 4, "disagree": 0}, "on_each_pair's_order": {"agree": 6, "disagree": 0}, "mean_difference": 0.763, "mean_absolute_difference_as_percent_of_the_mean_size": 17.0, "mean_absolute_difference_in_changes_between_members_as_percent_of_their_mean_size": 3.6}}}, {"quantity": "the barrier to uniform reversal by the layered hexagonal structure, in meV per formula unit", "methods_and_checks": ["DFT, from structures that the learned potential PET-MAD proposed. Each semilocal functional has its own relaxations, and any other method is a single point on those of r²SCAN+rVV10. A barrier is its top over the starting state, so it leaves out the larger climb from any lower structure on the way. Barriers have no measured values. The nearest checks against measurements follow, for r²SCAN+rVV10. The steepest slope of a uniform reversal's energy against its polarisation, in stress-free cells, against alloy films' coercive fields: 4.0 times as large on 9 values (mark 50%). This missed our marks. In clamped AlScN it's 6 times. Films switch by nuclei and moving walls. That slope's relative changes, against those of coercive fields: the changes are 39% off; 12 of 14 go the right way. This met our marks."], "members": [{"member": "n = 0 (Al48N48)", "r²SCAN+rVV10": 226.2, "r²SCAN": 234.8, "PBEsol": 194.5, "LDA": 194.1, "HSE06": 223.6, "RPA@r²SCAN": 243.0}, {"member": "n = 4 (Al44B4N48)", "r²SCAN+rVV10": 263.9, "r²SCAN": 270.7, "PBEsol": 236.3, "LDA": 238.6, "HSE06": 262.9}, {"member": "n = 8 (Al40B8N48)", "r²SCAN+rVV10": 316.3, "r²SCAN": 320.3, "PBEsol": 287.8, "LDA": 293.0, "HSE06": 315.6}, {"member": "n = 12 (Al36B12N48)", "r²SCAN+rVV10": 352.2, "r²SCAN": 353.0, "PBEsol": 327.0, "LDA": 336.4, "HSE06": 351.3}], "agreement": {"margin": 2.0, "all methods": {"on_each_member's_sign": {"agree": 4, "disagree": 0}, "on_each_pair's_order": {"agree": 6, "disagree": 0}}, "r²SCAN against r²SCAN+rVV10": {"on_each_member's_sign": {"agree": 4, "disagree": 0}, "on_each_pair's_order": {"agree": 6, "disagree": 0}, "mean_difference": 5.05, "mean_absolute_difference_as_percent_of_the_mean_size": 1.7, "mean_absolute_difference_in_changes_between_members_as_percent_of_their_mean_size": 6.1}, "PBEsol against r²SCAN+rVV10": {"on_each_member's_sign": {"agree": 4, "disagree": 0}, "on_each_pair's_order": {"agree": 6, "disagree": 0}, "mean_difference": -28.2, "mean_absolute_difference_as_percent_of_the_mean_size": 9.8, "mean_absolute_difference_in_changes_between_members_as_percent_of_their_mean_size": 4.7}, "LDA against r²SCAN+rVV10": {"on_each_member's_sign": {"agree": 4, "disagree": 0}, "on_each_pair's_order": {"agree": 6, "disagree": 0}, "mean_difference": -24.1, "mean_absolute_difference_as_percent_of_the_mean_size": 8.3, "mean_absolute_difference_in_changes_between_members_as_percent_of_their_mean_size": 11.8}, "HSE06 against r²SCAN+rVV10": {"on_each_member's_sign": {"agree": 4, "disagree": 0}, "on_each_pair's_order": {"agree": 6, "disagree": 0}, "mean_difference": -1.3, "mean_absolute_difference_as_percent_of_the_mean_size": 0.4, "mean_absolute_difference_in_changes_between_members_as_percent_of_their_mean_size": 1.3}}}, {"quantity": "the barrier on the lowest free path found, in meV per formula unit", "methods_and_checks": ["DFT, from structures that the learned potential PET-MAD proposed. Each semilocal functional has its own relaxations, and any other method is a single point on those of r²SCAN+rVV10. A barrier is its top over the starting state, so it leaves out the larger climb from any lower structure on the way. On a free path the rows of atoms needn't reverse in step, so its barrier depends on the cell's size. The main method is r²SCAN+rVV10. The other methods have only the saddle that is highest in the main one. Barriers have no measured values. The nearest checks against measurements follow, for r²SCAN+rVV10. The steepest slope of a uniform reversal's energy against its polarisation, in stress-free cells, against alloy films' coercive fields: 4.0 times as large on 9 values (mark 50%). This missed our marks. In clamped AlScN it's 6 times. Films switch by nuclei and moving walls. That slope's relative changes, against those of coercive fields: the changes are 39% off; 12 of 14 go the right way. This met our marks."], "members": [{"member": "n = 0 (Al48N48)", "r²SCAN+rVV10": 95.0, "r²SCAN": 91.4, "PBEsol": 92.5, "LDA": 96.0, "HSE06": 92.0}, {"member": "n = 4 (Al44B4N48)", "r²SCAN+rVV10": 85.0, "r²SCAN": 81.2, "PBEsol": 84.0, "LDA": 87.7, "HSE06": 82.2}, {"member": "n = 8 (Al40B8N48)", "r²SCAN+rVV10": 80.0, "r²SCAN": 72.9, "PBEsol": 82.9, "LDA": 87.2, "HSE06": 78.6}, {"member": "n = 12 (Al36B12N48)", "r²SCAN+rVV10": 69.5, "r²SCAN": 62.1, "PBEsol": 79.6, "LDA": 87.4, "HSE06": 69.0}], "agreement": {"margin": 2.0, "all methods": {"on_each_member's_sign": {"agree": 4, "disagree": 0}, "on_each_pair's_order": {"agree": 3, "disagree": 0, "too_close_to_tell": 3}}, "r²SCAN against r²SCAN+rVV10": {"on_each_member's_sign": {"agree": 4, "disagree": 0}, "on_each_pair's_order": {"agree": 6, "disagree": 0}, "mean_difference": -5.47, "mean_absolute_difference_as_percent_of_the_mean_size": 6.6, "mean_absolute_difference_in_changes_between_members_as_percent_of_their_mean_size": 18.0}, "PBEsol against r²SCAN+rVV10": {"on_each_member's_sign": {"agree": 4, "disagree": 0}, "on_each_pair's_order": {"agree": 5, "disagree": 0, "too_close_to_tell": 1}, "mean_difference": 2.38, "mean_absolute_difference_as_percent_of_the_mean_size": 5.0, "mean_absolute_difference_in_changes_between_members_as_percent_of_their_mean_size": 51.2}, "LDA against r²SCAN+rVV10": {"on_each_member's_sign": {"agree": 4, "disagree": 0}, "on_each_pair's_order": {"agree": 3, "disagree": 0, "too_close_to_tell": 3}, "mean_difference": 7.2, "mean_absolute_difference_as_percent_of_the_mean_size": 8.7, "mean_absolute_difference_in_changes_between_members_as_percent_of_their_mean_size": 67.7}, "HSE06 against r²SCAN+rVV10": {"on_each_member's_sign": {"agree": 4, "disagree": 0}, "on_each_pair's_order": {"agree": 6, "disagree": 0}, "mean_difference": -1.93, "mean_absolute_difference_as_percent_of_the_mean_size": 2.3, "mean_absolute_difference_in_changes_between_members_as_percent_of_their_mean_size": 10.9}}}, {"quantity": "the polarisation that reverses by the layered hexagonal structure, in μC/cm²", "methods_and_checks": ["DFT, from structures that the learned potential PET-MAD proposed. Each semilocal functional has its own relaxations, and any other method is a single point on those of r²SCAN+rVV10. The nearest checks against measurements follow, for r²SCAN+rVV10. The polarisation, against the remanent one of AlScN, AlBN, AlYN, AlGdN, GaScN and ZnMgO films: 7% off on 15 values (mark 10%); the changes are 37% off; 6 of 6 go the right way. This met our marks."], "members": [{"member": "n = 0 (Al48N48)", "r²SCAN+rVV10": 135.0, "r²SCAN": 134.7, "PBEsol": 133.8, "LDA": 136.0}, {"member": "n = 4 (Al44B4N48)", "r²SCAN+rVV10": 139.2, "r²SCAN": 138.9, "PBEsol": 138.0, "LDA": 140.2}, {"member": "n = 8 (Al40B8N48)", "r²SCAN+rVV10": 144.6, "r²SCAN": 144.3, "PBEsol": 143.6, "LDA": 146.0}, {"member": "n = 12 (Al36B12N48)", "r²SCAN+rVV10": 150.5, "r²SCAN": 150.1, "PBEsol": 149.7, "LDA": 152.1}], "agreement": {"margin": 0.3, "all methods": {"on_each_member's_sign": {"agree": 4, "disagree": 0}, "on_each_pair's_order": {"agree": 6, "disagree": 0}}, "r²SCAN against r²SCAN+rVV10": {"on_each_member's_sign": {"agree": 4, "disagree": 0}, "on_each_pair's_order": {"agree": 6, "disagree": 0}, "mean_difference": -0.325, "mean_absolute_difference_as_percent_of_the_mean_size": 0.2, "mean_absolute_difference_in_changes_between_members_as_percent_of_their_mean_size": 0.6}, "PBEsol against r²SCAN+rVV10": {"on_each_member's_sign": {"agree": 4, "disagree": 0}, "on_each_pair's_order": {"agree": 6, "disagree": 0}, "mean_difference": -1.05, "mean_absolute_difference_as_percent_of_the_mean_size": 0.7, "mean_absolute_difference_in_changes_between_members_as_percent_of_their_mean_size": 2.7}, "LDA against r²SCAN+rVV10": {"on_each_member's_sign": {"agree": 4, "disagree": 0}, "on_each_pair's_order": {"agree": 6, "disagree": 0}, "mean_difference": 1.25, "mean_absolute_difference_as_percent_of_the_mean_size": 0.9, "mean_absolute_difference_in_changes_between_members_as_percent_of_their_mean_size": 4.2}}}]}